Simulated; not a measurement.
{"formula": "Pb3ZrTi2O9", "space_group": "Cm", "property": "point defect", "of": {"defect": "Pb vacancy", "site": ["Pb", "2a", 0.3346, 0, 0.3257]}, "method": {"name": "r²SCAN supercell at one k-point, searched from several starting structures in PBEsol, corrected for its size, and set against HSE06's band edges", "program": "VASP 6.6.1, with our DFT code for the band edges and the permittivity, and pydefect 0.10.1 for the correction"}, "notes": ["The band edges are HSE06's, by our DFT code, 3.4 eV apart. Aligned by the mean electrostatic potential, HSE06's valence-band top lies 0.40 eV below r²SCAN's, and its conduction-band bottom 0.51 eV above r²SCAN's, whose gap is 2.48 eV with the supercell's settings. These values leave out spin–orbit coupling, which narrows the ground state's gap by 0.03 eV. Unless it is said below, a deep level stays put while those edges move, so its depth changes by that edge's shift.", "Only the nearest neighbours are listed, so longer bonds may be left out.", "The remaining notes are on the crystal's structure and ground state.", "The gap in r²SCAN is typically 20 to 30% too narrow, by our tests."], "caution": "Some of these results are doubtful; see the notes after them.", "structure": {"cell": {"a": 10.277, "b": 5.603, "c": 7.035, "beta": 85.87}, "sites": [["Pb", "2a", 0, 0, 0], ["Pb", "2a", 0.3346, 0, 0.3257], ["Pb", "2a", 0.6577, 0, 0.6918], ["Zr", "2a", 0.976, 0, 0.4957], ["Ti", "2a", 0.3055, 0, 0.8242], ["Ti", "2a", 0.6511, 0, 0.1651], ["O", "2a", 0.1192, 0, 0.6615], ["O", "2a", 0.4409, 0, -0.0332], ["O", "2a", 0.7878, 0, 0.3039], ["O", "4b", 0.0345, 0.2623, 0.297], ["O", "4b", 0.1962, 0.2527, -0.0254], ["O", "4b", 0.358, 0.2449, 0.6414]], "relaxed_in": "r²SCAN", "starting_structure": "a calculated one from the Materials Project"}, "values": {"stable_charges": null, "transition_levels": null, "formation_energy_with_fermi_level_at_valence_band_top_eV": null, "formation_energy_with_fermi_level_in_mid_gap_eV": null}, "ground_state": {"method": "r²SCAN", "program": "our DFT code", "energy_above_hull_meV_per_atom": 20, "magnetic_order": "none"}, "notes_on_the_results": {"notes": ["Charges from +2 to −2 were calculated, in a supercell of 90 atoms whose images lie 10.3 Å apart. There, at one mean-value k-point, away from Γ, VASP relaxed 37 defect structures with PBEsol, and then, with r²SCAN, the best at each charge that the defect held. A relaxation stops, often at its first step in the second functional, once it is predicted to gain under 4 meV more in the first or 8 meV in the second, and that gain is counted. One that runs out of steps may have up to 50 meV left. The size correction (after Kumagai and Oba) uses a static permittivity of 22 to 172 by axis. Of three sites it is on the one that is lowest at a charge of −2, by 0.14 and 0.25 eV in PBEsol. Its other charges were started only there, and on another site its levels may differ.", "The defect's levels aren't settled, since at a charge of +2 the whole cell rearranged. Started from the same rearrangement, the perfect supercell gains nothing that matters in PBEsol, so the rearrangement is the defect's own, and reaches too far for this cell.", "The study goes on without counting those runs of the defect, so none of the numbers below is settled. As the Fermi level rises through the gap, the defect's charge goes from +1 to −1, then −2. (+1/−1) isn't settled: at a charge of 0, a further hole may well be held like the one before it, but this method can't show by how much. The charge of +1 may not be stable at all, since the state at a charge of 0 may lie lower. (−1/−2) lies 0.09 eV above the valence-band top and 3.29 eV below the conduction-band bottom: its hole traps itself on and around one Pb (one with 5 O neighbours). That comes from the closed shell's own orbital, counted from the band edge, which avoids the self-interaction that spreads such a carrier. This level moves with that edge, so HSE06's shift is no part of its depth. In our tests a carrier that spreads this far over its neighbours came out 0.2 to 0.3 eV too deep in a cell of the usual size. So this acceptor may really be shallow.", "At a charge of −2, its 7 nearest O (at first 2.44 to 2.85 Å away) move about 0.15 Å outwards. At a charge of +1, with one unpaired electron and 76% of the atoms' spin on two O, one O atom nearby moves 1.6 Å, and then has 1 O at 1.37 Å. At a charge of −1 the defect has the trapped hole. 28% of its orbital is on one Pb, with 32% in all on four O nearby. The Pb's 5 bonds to O, of 2.43 to 2.63 Å, shorten by between 0.10 and 0.19 Å.", "Formation energy, not settled: 0.23 eV with the Fermi level in mid-gap (3.36 eV at the valence-band top and −3.15 eV at the conduction-band bottom), under the conditions of growth that favour the defect most, with a chemical potential, counted from the element at 0 K, of −1.40 eV for Pb, in equilibrium with O₂ gas at 1000 K and 1 bar and solid PbO from the Materials Project. Under the conditions that favour it least, it costs 1.40 eV more. Where the energy is below zero, the defect would form until it had moved the Fermi level. These energies put the crystal 20 meV per atom above its competing phases of other formulas, which is within the functional's error, so it is taken as level with them, which narrows the chemical potentials' range or fixes them.", "At a charge of +2 at least one starting structure didn't settle, or rearranged the whole cell, and is left out. At a charge of 0 or above, the vacancy's holes can bond the anions around it in many ways. So further starting structures brought those anions together, or moved one towards the empty site. The most promising new structures, if any, were also relaxed in r²SCAN, and count where it finds them clearly lower. A still lower one isn't ruled out.", "These further numbers aren't settled. A state at a charge of +2 isn't counted, since the whole cell rearranged. If it is counted, then by r²SCAN's own states, at +2, +1, 0 and −2, without the trapped one, (+2/−2) lies 0.31 eV above the valence-band top. The distortion that traps the hole costs 0.72 eV, so that its light would peak at 2.57 eV."], "on_the_method": {"known_error": "This sort of defect wasn't checked systematically, but donors' levels deeper than 0.1 eV were 0.4 eV from measured ones on average, and anion vacancies' 0.6 eV; formation energies were 0.5 eV off for Schottky and Frenkel pairs, nearly all in halides, and a like calculation of neutral oxygen vacancies was 0.8 eV off."}}, "run_times": {"this_property": ["Our DFT code, r²SCAN single point (15 atoms, 48 k-points): 14 s on 4 vCPUs (Intel Xeon).", "Our DFT code, HSE06 single point with band energies (15 atoms, 48 k-points, bands at 4 k-points): 63 s on 16 vCPUs (AMD EPYC).", "Our DFT code, r²SCAN single point with band energies (15 atoms, 90 k-points, bands at 4 k-points): 22 s on 4 vCPUs (Intel Xeon).", "Our DFT code, r²SCAN DFPT Γ-point phonons, permittivity and Born charges with their ground state (15 atoms, 48 k-points, further k-points of its own for the field's response): 40 s on 16 vCPUs (AMD EPYC).", "Our DFT code, r²SCAN DFPT Γ-point phonons with their ground state (15 atoms, 240 k-points): 98 s on 16 vCPUs (AMD EPYC).", "pydefect, finite-size charge corrections, 36 runs: 2 to 13 s each on 4 vCPUs (AMD EPYC), summing to 2.5 min.", "Its runs, timed or not, include those on the perfect crystal, and any on an element, but not those behind its hull of competing phases."]}}